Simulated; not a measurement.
{"formula": "Ca3Pd4As4", "space_group": "Pmmm", "property": "plasma frequency and Fermi velocity", "method": {"name": "r²SCAN", "program": "The DFT code and BoltzTraP2 26.3.1", "known_error": "In our tests on 28 metals, its plasma frequencies missed the measured ones by 13% in the median and were mostly too high, most of all in the magnets Fe and FeSn, at 1.7 and 2.6 times the measured."}, "notes": ["BoltzTraP2 interpolated the bands from 1104 irreducible k-points. The sums over the Fermi surface are at 300 K, without spin–orbit coupling. The plasma frequency is Drude's, unscreened. All electrons are taken to have one mean free path λ, which isn't calculated. Correlations that make electrons heavier are left out."], "structure": {"cell": {"a": 4.089, "b": 4.269, "c": 12.635}, "sites": [["Ca", "1a", 0, 0, 0], ["Ca", "2r", 0, 0.5, 0.2994], ["Pd", "1c", 0, 0, 0.5], ["Pd", "1h", 0.5, 0.5, 0.5], ["Pd", "2s", 0.5, 0, 0.1882], ["As", "2s", 0.5, 0, 0.3806], ["As", "2t", 0.5, 0.5, 0.0985]], "relaxed_in": "r²SCAN", "starting_structure": "a calculated one, made by putting other elements into a structure from the Materials Project or the Crystallography Open Database and relaxing it with the learned potential PET-OMat"}, "values": {"plasma_frequency_eV": 3.2, "rms_fermi_velocity_1e5_m_per_s": 4.88, "resistivity_times_mean_free_path_1e-16_ohm_m2": 24.7, "lowest_plasma_frequency_eV": 2.66, "highest_plasma_frequency_eV": 3.82, "resistivity_times_mean_free_path_along_best_axis_1e-16_ohm_m2": 17.7, "resistivity_times_mean_free_path_along_worst_axis_1e-16_ohm_m2": 34.9}, "ground_state": {"method": "r²SCAN", "program": "dft", "energy_above_hull_meV_per_atom": 0, "magnetic_order": "none"}, "notes_on_the_results": {"notes": ["The plasma frequency is 3.82 eV along b, 3.02 along c and 2.66 along a, with a root mean square of 3.20. On their own k-mesh, these sums have 0.33 states per eV and atom at the Fermi level.", "The resistivity times λ is 17.7 × 10⁻¹⁶ Ω m² along b, 27.5 along c and 34.9 along a, with a harmonic mean of 24.7."]}, "run_times": {"this_property": ["r²SCAN single point with band energies, 7 runs (11 atoms, 196 k-points): from 11 s (bands at 70 k-points) to 33 s (bands at 1,104 k-points) on 16 vCPUs (AMD EPYC), summing to 2.6 min.", "BoltzTraP2, band interpolation and Boltzmann transport, 4 runs (11 atoms, 6 bands): from 6 s (70 irreducible k-points) to 13 s (1,104 irreducible k-points) on 4 vCPUs (AMD EPYC), summing to 34 s.", "Together these used 43 vCPU-minutes."]}}